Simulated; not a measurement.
{"formula": "CsSnI3", "space_group": "P4/mbm", "property": "large polarons", "method": {"name": "r²SCAN+rVV10, by Fröhlich's model and Feynman's solution of it, from the band masses, the Born charges and the vibrations at Γ, with the response to a field in r²SCAN", "program": "dft", "known_error": "In our tests on six simple semiconductors and halides, the electrons' coupling lay within 20% of the value that follows from measurements in five (listed by Devreese, arXiv:cond-mat/0004497) and was half of it in CuCl (whose measured phonon we took from memory), and holes, edges of d or f bands and compounds of Pb, Bi or Po weren't tested."}, "notes": ["Spin–orbit coupling is left out. Where an edge is made of the levels of Sn or I, other than s levels, it can change that carrier's mass severalfold, and the other values change with the mass.", "Masses are in electron masses, at the polar phonons' energy from each band edge, and α is the Fröhlich coupling. The model leaves out short-range forces, which can trap a carrier whatever its α.", "The remaining notes are on the crystal's structure and ground state.", "A real form can lie above another if it is made at high pressure or temperature. DFT can also misrank two forms, as r²SCAN puts rutile above anatase, and hcp Co above bcc.", "The ground state's two gaps alone don't show whether spin–orbit coupling has inverted the bands.", "With spin–orbit coupling a gap in r²SCAN+rVV10 is usually too narrow, unless the bands are inverted, so it needn't be nearer the real one than the gap without."], "caution": "Some of these results are doubtful; see the notes after them.", "values": {"electron_frohlich_coupling": null, "electron_polaron_binding_meV": null, "electron_polaron_mass_m_e": null, "hole_frohlich_coupling": null, "hole_polaron_binding_meV": null, "hole_polaron_mass_m_e": null, "mean_longitudinal_polar_phonon_meV": null}, "structure": {"cell": {"a": 8.567, "c": 6.254}, "sites": [["Cs", "2c", 0, 0.5, 0.5], ["Sn", "2a", 0, 0, 0], ["I", "2b", 0, 0, 0.5], ["I", "4g", 0.1946, 0.6946, 0]], "relaxed_in": "r²SCAN+rVV10", "starting_structure": "a measured one from the Crystallography Open Database"}, "ground_state": {"method": "r²SCAN+rVV10", "program": "dft", "energy_above_hull_meV_per_atom": 20, "magnetic_order": "none"}, "notes_on_the_results": {"notes": ["A polar vibration is so soft that the coupling depends on small errors in the forces. The lowest polar one lies at 8 cm⁻¹, and its kinetic energy is 80% Cs and 18% I. Adding (2.5 meV)² to the square of each vibration's energy changes the coupling by more than our limit of 8%.", "ε∞ is 7.42 and ε₀ is too large to be sure of, and 1/ε∞ − 1/ε₀, as a mean over directions, is 0.125. The longitudinal polar modes that screen most lie at about 16 meV. Of all this, only ε∞ counts as a value.", "Electrons, at Z: the conductivity mass is 0.10, and α uses ⟨√m⟩² = 0.19. Summed over the polar modes, α is 1.81, and with a mean phonon of 14 meV the length √(ħ/2mω) is 37.7 Å. The polaron is bound by 26.1 meV, and its mass is 0.20. With the band's anisotropy, the coupling is taken to add to the polaron's mass as α = 3.05 would in a round band. By direction and band, the masses run from about 0.035 to 0.82 or more, so one mass stands for them only roughly. None of these numbers for the electrons counts as a value, since they rest on that soft vibration.", "Holes, at Z: the conductivity mass is 0.065, and α uses ⟨√m⟩² = 0.066. Summed over the polar modes, α is 1.03, and with a mean phonon of 14 meV the length √(ħ/2mω) is 63.7 Å. The polaron is bound by 14.8 meV, and its mass is 0.078. None of these numbers for the holes counts as a value, since they rest on that soft vibration.", "The lowest vibration at Γ, at 8 cm⁻¹, is too near zero to tell whether the crystal would distort.", "With so narrow a calculated gap, ε∞ and a light band's mass can be far off, and the polarons' values with them.", "The remaining notes are on the crystal's structure and ground state.", "The crystal lies 20 meV per atom above another structure of this formula, a measured one (COD 4117956) in space group Pnma.", "In r²SCAN+rVV10, a gap as narrow as this crystal's is often half the real one, or less."]}, "run_times": {"this_property": ["r²SCAN+rVV10 finite-difference Γ-point phonons with their ground state, 2 runs (10 atoms): 66 s (90 k-points) and 9.0 min (320 k-points) on 16 vCPUs (Intel Xeon).", "r²SCAN DFPT permittivity and Born charges with their ground state (10 atoms, 90 k-points, 250-point k-mesh for the density and further k-points of its own for the field's response): 7.5 min on 4 vCPUs (Intel Xeon 6975P-C).", "r²SCAN+rVV10 single point with band energies (10 atoms, 54 k-points, bands at 49 k-points): 14 s on 16 vCPUs (Intel Xeon).", "Together these used 3.3 vCPU-hours."]}}